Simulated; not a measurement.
{"formula": "SnGeF6", "space_group": "Fm-3m", "property": "relaxed structure and formation energy", "method": {"name": "r²SCAN", "program": "dft", "known_error": "On oxides and halides in our tests, it missed measured formation enthalpies by 0.07 eV per atom and volumes by 1% on average. Its competing phases and elements may have used any of our builds. Put on one zero, their energies agreed within 0.13 meV per atom in nine of ten, but about one magnetic run in fifty ended in another state."}, "notes": ["The values with spin–orbit coupling rest on a further run, with no atom moved. All the others leave it out.", "The hull is built from a list of measured and predicted phases of these elements, in the same method. Most of those were relaxed by a learned potential and then loosely by DFT, which in a few left the potential's cell as it was.", "The formation energy is relative to grey Sn, diamond Ge and F₂ molecules.", "The gap of a halide in r²SCAN is typically 25 to 35% too narrow, by our tests."], "caution": "Some of these results are doubtful; see the notes after them.", "structure": {"cell": {"a": 8.378}, "sites": [["Sn", "4a", 0, 0, 0], ["Ge", "4b", 0.5, 0.5, 0.5], ["F", "24e", 0.2845, 0, 0]], "relaxed_in": "r²SCAN", "before_relaxation": {"source": "a calculated one, made by putting other elements into a structure from the Materials Project or the Crystallography Open Database and relaxing it with the learned potential PET-OMat", "space_group": "Fm-3m", "cell": {"a": 8.468}, "sites": [["Sn", "4a", 0, 0, 0], ["Ge", "4b", 0.5, 0.5, 0.5], ["F", "24e", 0.2828, 0, 0]]}}, "values": {"formation_energy_eV_per_atom": -2.533, "energy_above_hull_meV_per_atom": 51, "cohesive_energy_eV_per_atom": 4.08, "band_gap_eV": 4.14, "gap_is_direct": false, "least_direct_gap_eV": 4.64, "density_g_per_cm3": 3.45, "volume_Å3_per_atom": 18.38, "magnetic_order": "none", "formation_energy_with_spin_orbit_eV_per_atom": -2.527, "band_gap_with_spin_orbit_eV": 4.11, "least_direct_gap_with_spin_orbit_eV": 4.61, "dimensions_of_bonding": 3, "is_polar": false, "nearest_neighbours_Å": {"Ge–F": 1.81, "Sn–F": 2.38}, "neighbours": {"Sn": "6 F at 2.38 Å [SnF₆ octahedron]", "Ge": "6 F at 1.81 Å [GeF₆ octahedron]", "F": "1 Ge at 1.81 Å and 1 Sn at 2.38 Å (Ge–F–Sn 180°)"}, "lowest_mixture_of_other_formulas": [{"formula": "Sn2GeF8", "space_group": "C2/m", "share_of_atoms": 0.688, "formation_energy_eV_per_atom": -2.528, "structure_is_from": "Alexandria"}, {"formula": "GeF4", "space_group": "Cmce", "share_of_atoms": 0.312, "formation_energy_eV_per_atom": -2.532, "structure_is_from": "our own calculations"}], "energy_above_that_mixture_meV_per_atom": -4}, "notes_on_the_results": {"notes": ["A learned potential took the relaxation's first steps, and DFT finished it. Its relaxation looked for no distortion of lower symmetry, except any that an order of spins or orbitals brings. A separate calculation of its harmonic phonons, in the same method, gave an imaginary mode. That may mean that the crystal would distort at 0 K. These values are for the structure as given.", "Through its 6 F, Sn shares corners with 6 Ge. Through its 6 F, Ge shares corners with 6 Sn.", "The crystal lies 51 meV per atom above another structure of this formula, one from Alexandria in space group C2/c. That structure has a formation energy of −2.583 eV per atom and 13.7 Å³ per atom, and is listed with 16 atoms in its primitive cell. On its own mesh of k-points, that structure's gap is 5.0 eV in r²SCAN.", "The GeF₄ in the mixture lies 4 meV per atom below a measured form, which is in space group I-43m (COD 1530188).", "No moments survive from a start with parallel spins.", "The band gap is indirect, from X to L. The least direct gap lies at L."]}, "run_times": {"relaxation_and_ground_state": ["The learned potential PET-MAD, first guess at the structure, which DFT may not use (8 atoms): 18 s on 4 vCPUs (AMD EPYC).", "r²SCAN single point, 3 runs (8 atoms): from 6 s (4×4×4 k-mesh, spin-polarised) to 6 s (4×4×4 k-mesh) on 4 vCPUs (AMD EPYC), summing to 18 s.", "r²SCAN relaxation (8 atoms, 4×4×4 k-mesh, 6 steps): 7 s on 4 vCPUs (AMD EPYC).", "r²SCAN single point with band energies, 3 runs (8 atoms, 4×4×4 k-mesh): from 5 s (bands at 31 k-points) to 8 s (bands at 34 k-points) on 4 vCPUs (AMD EPYC), summing to 19 s.", "r²SCAN+SOC single point with band energies (8 atoms, 4×4×4 k-mesh, bands at 9 k-points): 10 s on 4 vCPUs (AMD EPYC).", "Together these used 4.8 vCPU-minutes."]}}